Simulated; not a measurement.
{"material": "amorphous Sb₉Ge₈Te₈₃", "family": "selector and phase-change alloys", "design": {"base": "Te", "second": "Ge", "second_percent": 8, "third": "Sb", "third_percent": 9, "fourth": null, "fourth_percent": 0}, "nominal_atomic_percent": {"Ge": 8.0, "Sb": 9.0, "Te": 83.0}, "method": "One cell of this glass, which learned potentials quenched from the melt and DFT then relaxed. One cell's values scatter about the glass's. The melts were cooled under a load, which was chosen to bring six trial glasses near their measured densities. So fast a quench leaves more disorder than a real glass has, and the composition may really crystallise or unmix. VASP then calculated the cells in r²SCAN+rVV10 at one k-point, without spin. A cell counts as relaxed if no force is over 0.15 eV/Å. A learned potential proposes how the ions follow a strain or a field, and directions in which it slides are pinned. That can leave one cell's modulus a fifth too high. The moduli are Voigt's averages, an upper bound. Neighbours are counted within 0.4 Å of the sum of their covalent radii but not across four-membered rings, and their means are over the atoms. The mean bond length averages each kind of bond's median. The formation energy is from the elements' crystals and molecules, whose runs had their own cutoff and k-meshes, with no correction. The electrons' responses are plain r²SCAN's. The spectrum is of independent electrons on a finer mesh, with the empty bands raised by HSE06's shift. Tauc's line is fitted where α is 100,000 to 400,000 per cm. The index is at 1550 nm, from that spectrum alone. The index leaves out the defects' absorption, below the Tauc gap or under 0.25 eV in r²SCAN. A nearly gapless cell's index can be a fifth from the others'.", "check_against_measurements": {"summary": "Against measurements on chalcogenide films and glasses, this method's mean error, and its root-mean-square error in a change, were: density 3% low and 4% (32 cases, and 1 with no value); Young's modulus 14% low and 20% (32 cases); index 7% high and 11% (18 cases); dielectric constant κ 4% high and 24% (8 cases, and 2 with no value); Tauc gap 22% low and 29% (27 cases). Over amorphous materials of all sorts, they were 1% high and 2% for 50 bond lengths, and 1% high and 13% for 53 coordination numbers. Between like materials the Tauc gap did no better than predicting no change. There were too few cases to judge dielectric constant κ. No formation energy or thermal conductivity was compared.", "properties": {"density": {"bar": "met", "least_change_taken_as_resolved": "10%"}, "Young's modulus": {"bar": "missed, with an error in a change of 20%, against a bar of 13% and 44% for predicting no change", "least_change_taken_as_resolved": "22%"}, "refractive index": {"bar": "missed, with an error in a change of 11%, against a bar of 3.5% and 22% for predicting no change", "least_change_taken_as_resolved": "13%"}, "mean bond length": {"bar": "missed, with an error in a change of 2.7% among films, against a bar of 2% and 22% for predicting no change", "least_change_taken_as_resolved": "4%"}, "mean coordination number": {"bar": "missed, with an error in a change of 13% (15% among films), against a bar of 10% and 69% for predicting no change", "least_change_taken_as_resolved": "17%"}}, "failed": {"Tauc gap, between like materials": "an error in a change of 29%, against a bar of 9% and 24% for predicting no change"}}, "atoms_in_the_cell": {"Ge": 8, "Sb": 8, "Te": 81}, "density_g_per_cm3": 5.654, "youngs_modulus_gpa": 21.461, "mean_coordination": 2.351, "mean_bond_length_angstrom": 2.787, "formation_energy_ev_per_atom": 0.077, "bulk_modulus_gpa": 16.572, "shear_modulus_gpa": 8.356, "failures": [], "structure_from_the_learned_potential": {"cubic_cell_side_angstrom": 14.998, "positions_angstrom": {"Ge": [[9.637, 5.144, 9.589], [14.414, 4.114, 5.524], [8.734, 8.217, 7.313], [6.863, 4.148, 2.8], [3.908, 5.968, 1.182], [14.13, 2.909, 14.244], [6.278, 1.329, 7.11], [13.683, 7.108, 2.725]], "Sb": [[2.664, 1.772, 0.895], [6.359, 8.171, 3.19], [14.37, 12.119, 10.159], [13.47, 0.176, 4.639], [0.767, 8.191, 6.455], [13.636, 2.705, 10.031], [2.159, 1.784, 7.254], [2.774, 10.972, 12.11]], "Te": [[0.696, 7.868, 9.657], [3.259, 6.51, 8.62], [8.814, 11.447, 5.084], [9.57, 2.522, 9.586], [0.802, 3.882, 1.408], [11.907, 5.277, 3.161], [14.953, 10.748, 1.975], [12.796, 1.678, 1.699], [8.717, 9.389, 9.665], [5.876, 0.424, 1.159], [3.035, 12.512, 1.176], [4.884, 11.634, 2.991], [5.73, 10.847, 11.641], [14.984, 4.509, 11.952], [10.855, 8.708, 5.868], [7.83, 1.866, 3.649], [11.956, 0.562, 8.324], [10.746, 14.102, 4.226], [10.569, 11.822, 8.363], [7.094, 4.061, 0.191], [12.147, 6.252, 6.022], [14.28, 6.797, 0.189], [11.398, 12.674, 1.944], [8.887, 12.16, 13.243], [11.668, 10.833, 13.793], [6.911, 10.475, 14.35], [3.314, 13.93, 6.534], [4.739, 8.77, 8.884], [0.878, 0.691, 14.009], [4.564, 3.253, 6.899], [7.401, 0.877, 13.844], [6.712, 7.706, 10.702], [11.198, 13.574, 10.407], [2.69, 4.798, 14.207], [5.783, 14.368, 5.441], [0.679, 0.734, 10.223], [4.276, 5.652, 11.834], [12.536, 1.103, 12.311], [4.136, 13.752, 9.448], [12.198, 2.397, 5.853], [6.259, 3.644, 11.734], [14.2, 10.55, 6.369], [13.257, 9.58, 9.953], [2.547, 8.135, 1.801], [8.165, 13.05, 7.333], [13.617, 14.252, 0.689], [4.757, 13.439, 12.288], [0.895, 6.545, 4.028], [11.984, 5.028, 0.115], [9.507, 14.239, 0.027], [7.16, 13.147, 2.099], [8.533, 2.345, 6.3], [2.042, 8.147, 12.164], [2.07, 11.436, 9.35], [0.574, 4.259, 7.967], [6.855, 9.511, 5.823], [9.891, 7.47, 0.684], [8.143, 5.702, 7.528], [1.153, 2.177, 4.639], [0.035, 12.229, 12.958], [2.542, 2.795, 10.727], [14.314, 9.61, 13.879], [8.712, 5.701, 11.977], [8.602, 9.808, 1.789], [3.114, 9.545, 5.717], [6.647, 0.264, 9.437], [4.326, 1.654, 12.533], [12.109, 5.996, 9.243], [12.621, 6.076, 12.033], [2.273, 14.712, 2.841], [4.264, 7.051, 5.231], [4.267, 4.257, 3.166], [14.052, 14.036, 7.186], [10.152, 2.496, 12.498], [8.169, 6.136, 3.878], [10.285, 8.505, 13.149], [6.201, 6.755, 0.176], [10.258, 2.463, 0.695], [12.658, 9.511, 2.867], [3.9, 9.252, 14.59], [0.534, 12.076, 4.502]]}}, "structure_relaxed_by_dft": {"cubic_cell_side_angstrom": 15.172, "positions_angstrom": {"Ge": [[9.757, 5.077, 9.732], [14.359, 4.049, 5.888], [8.975, 8.243, 7.488], [6.707, 4.021, 2.794], [3.824, 6.027, 1.146], [14.124, 2.851, 14.433], [6.309, 1.284, 7.053], [13.873, 7.196, 2.581]], "Sb": [[2.576, 1.799, 0.953], [6.553, 7.969, 3.189], [14.59, 12.475, 10.284], [13.452, 0.072, 4.608], [0.684, 8.325, 6.703], [13.695, 2.565, 10.256], [1.999, 1.796, 7.07], [3.0, 11.731, 12.287]], "Te": [[0.652, 8.325, 9.682], [3.754, 6.579, 8.871], [8.616, 11.395, 5.148], [9.703, 2.417, 9.605], [0.722, 4.015, 1.131], [12.139, 5.389, 3.301], [0.016, 10.838, 2.198], [13.102, 1.472, 1.733], [9.0, 9.482, 9.828], [5.86, 0.303, 1.045], [2.816, 12.859, 1.408], [4.866, 11.753, 2.838], [5.916, 11.655, 11.421], [14.92, 4.477, 12.183], [11.034, 8.769, 5.984], [7.599, 1.674, 3.522], [12.162, 0.345, 8.4], [10.816, 14.14, 4.182], [10.802, 11.78, 8.193], [7.022, 4.088, 0.182], [12.688, 6.394, 5.897], [14.372, 6.864, 0.044], [11.38, 12.623, 1.932], [9.254, 12.436, 13.279], [12.029, 10.738, 13.885], [6.897, 10.788, 13.843], [3.387, 14.035, 6.632], [4.887, 9.065, 9.532], [0.86, 0.545, 14.187], [4.497, 3.098, 6.64], [7.605, 1.058, 14.127], [7.012, 7.741, 10.817], [11.41, 13.496, 10.324], [2.645, 5.074, 14.182], [5.897, 14.298, 5.575], [0.704, 0.755, 10.37], [4.47, 5.985, 12.063], [12.594, 0.842, 12.433], [4.122, 14.324, 9.52], [12.271, 2.319, 5.877], [6.449, 3.96, 11.983], [14.438, 10.777, 6.622], [13.501, 9.822, 9.912], [2.542, 8.159, 2.012], [8.316, 13.024, 7.385], [14.016, 14.33, 0.496], [4.843, 14.485, 12.429], [0.949, 6.766, 3.901], [12.0, 4.71, 0.123], [9.726, 14.266, 0.106], [7.176, 13.125, 1.786], [8.504, 2.297, 6.1], [2.828, 8.851, 12.42], [2.177, 11.876, 9.555], [0.535, 4.17, 8.223], [6.939, 9.348, 6.073], [10.058, 7.504, 0.818], [8.353, 5.708, 7.648], [1.019, 2.618, 4.529], [0.056, 12.344, 13.06], [2.636, 2.779, 10.598], [14.61, 9.553, 14.134], [8.83, 5.503, 12.214], [8.592, 9.596, 2.031], [3.042, 9.599, 5.871], [6.653, 0.595, 9.517], [3.878, 1.937, 12.932], [12.122, 6.148, 9.455], [12.719, 6.284, 12.132], [2.109, 15.087, 3.041], [4.082, 7.016, 6.11], [4.091, 4.292, 3.131], [14.29, 14.138, 7.159], [10.247, 2.32, 12.375], [8.115, 5.809, 4.084], [10.359, 8.569, 13.457], [6.194, 6.813, 0.315], [10.555, 2.368, 0.922], [12.865, 9.572, 2.938], [4.005, 9.736, 14.785], [0.843, 12.005, 4.714]]}}, "run_times": ["melt and quench on a learned NEP in LAMMPS, and an anneal on PET-MAD-S 1.6, 6 runs (97 to 104 atoms): 711 to 794 s each on 4 vCPUs (AMD EPYC).", "r²SCAN+rVV10 relaxation in VASP, 6 runs (97 to 104 atoms): 886 to 3,256 s each on 16 vCPUs (AMD EPYC, Intel Xeon).", "r²SCAN response to a field in VASP, with no result, 3 runs: 129 to 197 s each on 16 vCPUs (AMD EPYC).", "r²SCAN+rVV10 elastic constants in VASP, 6 runs (97 to 104 atoms): 697 to 1,877 s each on 16 vCPUs (AMD EPYC).", "HSE06 levels in VASP, 4 runs (97 to 104 atoms): 169 to 212 s each on 16 vCPUs (AMD EPYC, Intel Xeon).", "r²SCAN optical spectrum in VASP, 4 runs (97 to 104 atoms): 404 to 650 s each on 16 vCPUs (AMD EPYC, Intel Xeon).", "r²SCAN response to a field in VASP (97 atoms): 4,139 s on 16 vCPUs (AMD EPYC).", "r²SCAN+rVV10 force constants in VASP (97 atoms): 635 s on 16 vCPUs (AMD EPYC)."]}